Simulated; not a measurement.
{"molecule": "TaCl3Br2", "what": "The cross section and rate for the ionisation of dibromotrichlorotantalum by electrons, with its polarisability, in the gas", "formula": "Br2Cl3Ta", "about": "Each species is calculated as one molecule in vacuum, in its lowest form found. Molecules are chosen to fill series, and some have never been made.", "series": ["The ions of MCl3Br2, in the gas", "The ions of TaCl3X2, in the gas", "The ions of TaClₙBr2, in the gas", "The ions of TaCl₅₋ₙBrₙ, in the gas", "The ions of TaCl3Brₙ, in the gas"], "method": {"structure": "The lowest form found of the neutral, a singlet, from starts that the learned potential OrbMol-v2 proposed. It was relaxed in ωB97X-D3(BJ), in PySCF.", "cross_section": "The binary-encounter-Bethe (BEB) model of Kim and Rudd (Phys. Rev. A 50, 3954), a formula with no fitted constant, on the binding and kinetic energies of Hartree–Fock orbitals from PySCF 2.15.1. Those are in def2-TZVP. The level with the largest share (63%) of the orbital that ωB97X-D3(BJ)'s ion lacks is moved to ωB97M-V's vertical ionisation energy, as is any that lies above that, and the others keep Hartree–Fock's energies, which are often too deep. The rates depend strongly on those levels, so they're rougher than the peak. It's the total over all the ions that a collision gives, but leaves out excitation followed by autoionisation. Orbitals of like energies are listed together. Atoms beyond Ne have that basis uncontracted, and SBKJC core potentials, after Huo and Kim (Chem. Phys. Lett. 319, 576). Ionisation from those cores is left out.", "on_G₀W₀'s_levels": "The same sum, on ωB97X-D3(BJ)'s orbitals in that basis, with their binding energies from PySCF's G₀W₀ (density-fitted, by analytic continuation), and with no level moved. Each estimates a band of the photoelectron spectrum, without spin–orbit coupling, though beyond about 20 eV a real band often breaks up into satellites. Levels that DFT puts deeper than 40 eV only keep DFT's energies, and are marked so. A level's make-up is Löwdin's, in the free atoms' orbitals.", "dipole_and_polarisability": "ωB97M-V without its VV10 term, in PySCF, with all electrons in x2c-TZVPPall and diffuse functions. The polarisability is the electronic part alone, from the dipole in small static fields."}, "checks_against_measurements": ["On 1 measured peak cross section of a transition metal's compound, BEB on Hartree–Fock's levels is off by 0.30 Å² (2.0%), but that is too few to judge. BEB on G₀W₀'s levels is off by 9.7%.", "The rates, and the cross sections away from the peak, aren't checked.", "On 23 measured first photoelectron bands of transition metals' compounds (mostly closed shells), G₀W₀ is off by a mean of 0.25 eV (2.6%) and at most 0.7 eV, which passes the limit of 5% that was set beforehand. Their deeper levels aren't checked.", "On 16 measured polarisabilities (of hydrides, halides, three metallocenes and OsO4), ωB97M-V is off by a mean of 0.31 Å³ (3.6%), which passes the limit of 6% that was set beforehand, as do its trends. It had no case like this one, so this counts as unchecked."], "vertical_ionisation_energy_eV": {"ωB97M-V": 10.71, "PBE0-D3(BJ)": 10.34, "r²SCAN-D4": 10.09, "B2GP-PLYP-D3(BJ)": 10.62, "CCSD(T)": 10.69}, "Hartree–Fock_orbitals_[binding_eV,kinetic_eV,electrons]": [[11.6, 22.1, 2, "moved to the ionisation energy"], [11.8, 21.8, 2], [12.1, 19.5, 2], [12.4, 21.5, 2], [12.6, 24.3, 4], [13.6, 19.5, 2], [14.1, 21.2, 2], [14.2, 23.5, 2], [14.7, 19.6, 2], [14.7, 22.9, 4], [15.2, 20.9, 2], [15.8, 26.8, 2], [16.3, 23.3, 2], [28.8, 14.5, 4], [29.7, 15.9, 4], [30.6, 14.7, 2], [53.9, 46.7, 6], [93.0, 36.2, 2]], "BEB_cross_section_Å²": {"12 eV": 0.201, "15 eV": 2.2, "20 eV": 7.38, "30 eV": 13.9, "50 eV": 18.9, "70 eV": 19.7, "100 eV": 18.9, "200 eV": 14.6, "500 eV": 8.38, "1000 eV": 5.03}, "its_peak": {"eV": 70, "Å²": 19.7}, "BEB_rate_coefficient_for_Maxwellian_electrons_m³_per_s": {"kT = 2 eV": {"value": 3.1e-16, "with_the_methods'_highest_and_lowest_ionisation_energies": [3.1e-16, 3.5e-16]}, "kT = 3 eV": {"value": 3.2e-15, "with_the_methods'_highest_and_lowest_ionisation_energies": [3.2e-15, 3.5e-15]}, "kT = 5 eV": {"value": 2.4e-14, "with_the_methods'_highest_and_lowest_ionisation_energies": [2.4e-14, 2.5e-14]}, "kT = 10 eV": {"value": 1.4e-13, "with_the_methods'_highest_and_lowest_ionisation_energies": [1.4e-13, 1.4e-13]}}, "on_G₀W₀'s_levels": {"G₀W₀_levels_[binding_eV,kinetic_eV,electrons,make-up]": [[10.9, 22.6, 4, "61% Br 4p, 38% Cl 3p"], [11.3, 20.6, 2, "73% Br 4p, 26% Cl 3p"], [11.5, 22.5, 2, "60% Cl 3p, 39% Br 4p"], [11.6, 25.7, 2, "89% Cl 3p"], [11.7, 22.9, 2, "68% Cl 3p, 30% Br 4p"], [12.5, 19.2, 2, "47% Br 4p, 45% Cl 3p"], [12.9, 21.2, 2, "63% Cl 3p, 34% Br 4p"], [13.0, 23.4, 2, "74% Cl 3p, 22% Br 4p"], [13.5, 20.0, 2, "46% Cl 3p, 27% Br 4p"], [13.5, 23.7, 4, "49% Br 4p, 24% Ta 5d"], [13.9, 21.2, 2, "70% Cl 3p, 25% Ta 5d"], [14.3, 27.4, 2, "65% Cl 3p, 22% Ta 5d"], [14.8, 23.1, 2, "69% Cl 3p"], [24.6, 14.9, 4, "82% Br 4s"], [24.6, 16.2, 2, "97% Cl 3s"], [25.4, 15.1, 4, "76% Cl 3s"], [48.5, 46.6, 6, "98% Ta 5p", "DFT's"], [83.1, 36.7, 2, "98% Ta 5s", "DFT's"]], "BEB_cross_section_Å²": {"12 eV": 0.513, "15 eV": 3.74, "20 eV": 9.75, "30 eV": 17.0, "50 eV": 22.2, "70 eV": 22.8, "100 eV": 21.6, "200 eV": 16.5, "500 eV": 9.37, "1000 eV": 5.6}, "its_peak": {"eV": 66, "Å²": 22.9}, "BEB_rate_coefficient_for_Maxwellian_electrons_m³_per_s": {"kT = 2 eV": 5e-16, "kT = 3 eV": 4.7e-15, "kT = 5 eV": 3.3e-14, "kT = 10 eV": 1.7e-13}, "agreement": "Its first level, at 10.76 eV, is within 1% of ωB97M-V's vertical ionisation energy without its spin–orbit shift. Its peak is 16% above that on Hartree–Fock's levels, and its rate at kT = 3 eV is 47% above theirs."}, "in_ωB97M-V": {"dipole_moment_D": 0.18, "mean_polarisability_Å³": 19.5}, "atoms_in_ωB97X-D3(BJ)_Å": "Ta 0.000 0.000 0.000; Cl 0.332 1.494 -1.673; Cl 2.254 -0.506 -0.008; Cl -2.250 0.520 0.009; Br -0.522 -2.302 -0.511; Br 0.165 0.689 2.309", "run_times": ["ωB97X-D3(BJ) relaxations of a neutral species, with its vibrations, and its single points in four functionals and with spin–orbit coupling, and its ions at that structure, its Hartree–Fock orbitals and its dipole in small fields, in PySCF (6 atoms): 1,837 s on 8 vCPUs (Intel Xeon).", "ωB97X-D3(BJ) single points of a neutral and its cation, with the neutral's Hartree–Fock orbitals and G0W0 levels, in PySCF (6 atoms): 165 s on 8 vCPUs (Intel Xeon)."]}